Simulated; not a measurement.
{"material": "amorphous SiO₂/largely crystalline HfO₂ with an oxide layer of 50% Mg and 50% Sc, at 10.9×10¹⁴ cations/cm²", "family": "thinner and thicker dipole layers between amorphous silica and largely crystalline hafnia", "design": {"dopant": "Sc", "codopant": "Mg", "share": 50, "cations": 12}, "added_cations_1e14_per_cm2": {"Mg": 5.44, "Sc": 5.44}, "method": "Learned potentials made this structure. NEP89 quenched the two films, and PET-MAD relaxed them, and then, with every mass set to 25 u, melted the middle of the stack at 5000 K, held it at 3200 K for 4.5 ps, cooled it to 1400 K in 9 ps and then to 100 K, and relaxed it. r²SCAN at 500 eV (PAW, Γ point, dipole correction) then relaxed it for up to 12 steps, towards 0.12 eV/Å. Atoms tagged 0 stayed where the potentials put them, and those tagged 2 moved as one body. The undoped stacks' and crystalline oxides' values were calculated beforehand in the DFT code, with the same PAW files. A threshold shift is the vacuum step of a blank, which is the same stack with a layer of HfO₂, less this stack's. The blank's layer has as many cations as this one. What HSE06 adds to the blank is taken from a blank with eight. No cell was tested for whether bonds still join the silica to the hafnia.", "check_against_measurements": "At this dose the method failed its check. With La, Al and Y, mean shifts from the blank were 0.37 V off, where predicting no shift gives 0.29, though the three came out in the measured order. From the stack with no layer, which wasn't the check's zero, they were 0.20 V off. The measured values were interpolated or scaled from other doses, and the other elements and quantities are unchecked at this one. Measured with Mg alone, in other stacks: −0.2 V (Ritzenthaler et al., ICICDT 2015) and −0.5 V (Sato et al., VLSI Symposium 2008), both at unknown doses. Measured with Sc alone, in other stacks: −0.05 V for a whole film of its oxide, with fixed charge taken out (Adachi et al., ECS Transactions 11(4), 157, 2007).", "limits": "There is no silicon channel, gate metal or fixed charge, and the layer was put at the interface by hand. The potentials have no explicit long-range electrostatics. PET-MAD's energies favour large dipoles more than r²SCAN's do, so it probably exaggerates differences between layers. The slab's free faces can set its gap. The melt's height is fixed by an assumed volume for each oxide, which the added thickness mostly repeats.", "note": "This is one small glass. Its step scatters from glass to glass by 0.6 to 1.2 V, depending on the layer, so only the mean of many is a prediction. A state's shares are as the DFT code divides it among the atoms, and another division would give other shares.", "zero_of_the_shifts": "The blank only adds HfO₂ to HfO₂, which should shift nothing, yet its vacuum step lies 0.41 ± 0.05 V from that of the stack with no layer, for an unknown cause. So the zero of these shifts is unsure by about that much, and those from the blank were mostly more negative than the measured ones.", "threshold_shift_of_all_cells_V": {"mean": -0.558, "standard_error": 0.078, "cells": 127, "mean_from_the_stack_with_no_layer": -0.146}, "r2SCAN": {"vacuum_step_hafnia_less_silica_eV": -1.051, "slab_gap_eV": 4.159, "highest_filled_state_shares": {"O": 0.96, "Si": 0.0, "Hf": 0.04, "Sc": 0.0, "Mg": 0.0}, "lowest_empty_state_shares": {"O": 0.52, "Si": 0.01, "Hf": 0.35, "Sc": 0.09, "Mg": 0.03}, "threshold_shift_V": -0.809, "largest_force_left_eV_per_angstrom": 0.085, "dopants": {"Mg": {"effective_coordination_number": 4.14, "oxygen_bond_angstrom": 2.018, "share_of_its_oxygens_on_Si": 0.65, "share_of_its_oxygens_on_Hf": 0.35}, "Sc": {"effective_coordination_number": 5.12, "oxygen_bond_angstrom": 2.082, "share_of_its_oxygens_on_Si": 0.23, "share_of_its_oxygens_on_Hf": 0.64}}, "Si_O_Si_bridges": 41, "oxygens_on_one_Si": 14, "O_O_bonds": 0}, "structure_from_the_learned_potentials": {"cell_angstrom": [10.5, 10.5, 29.0], "elements": "O Si O O O O Si O O O Si O O Si O O Si Si Si O O Si O O O Si Si O Si O O O Si O O Si Si O O Si O Si O Si O O O O Si Si O O Si O O Si O O Si O O O O O O O Si O O O Si O O O Hf O O O O O Hf O O Hf O O Hf O O O Hf O O O Hf O O O Hf O Hf O O O O O O O O O O O Hf O O Hf Hf Hf O O Hf O O Hf Hf Hf Hf Hf Hf Hf O O O Hf Hf Hf O O O O O O Hf O Sc O O O Mg Sc O Sc O Sc O Mg Sc Mg Mg O O Mg O O O Sc Mg O O O O", "tags": "010010001011001101110100101100110100100110001000000100100001011101101111112212221112112212212112212111222112122222112122222121222111111121111212111111111111111111111111111", "positions_angstrom": [[7.891, 5.193, 6.455], [9.316, 1.895, 10.526], [6.822, 0.282, 8.184], [1.609, 0.13, 8.135], [1.857, 1.175, 10.342], [0.536, 1.276, 6.013], [8.693, 3.921, 7.119], [8.406, 7.182, 8.156], [2.986, 9.063, 14.336], [0.491, 7.145, 8.048], [8.913, 4.69, 10.206], [7.785, 1.844, 9.984], [2.058, 3.404, 5.505], [9.74, 7.282, 9.095], [9.706, 6.084, 10.234], [6.917, 8.872, 10.2], [4.563, 2.6, 8.393], [1.072, 5.881, 13.596], [3.29, 4.84, 11.695], [7.433, 4.945, 10.924], [5.439, 8.671, 7.888], [1.501, 8.965, 13.64], [3.94, 5.146, 5.366], [1.858, 6.798, 5.775], [3.054, 5.311, 10.166], [4.308, 0.776, 6.065], [6.043, 5.815, 11.062], [4.839, 8.571, 18.764], [6.03, 9.64, 9.038], [7.02, 7.79, 5.982], [6.232, 9.691, 12.647], [3.554, 0.698, 12.0], [7.302, 1.797, 8.451], [9.918, 8.665, 9.828], [4.41, 7.724, 5.62], [0.564, 7.515, 6.452], [7.08, 8.584, 11.823], [9.622, 7.086, 5.824], [4.414, 2.258, 5.316], [2.721, 1.873, 12.937], [9.314, 0.837, 11.72], [1.221, 1.483, 8.937], [6.127, 2.892, 8.491], [3.434, 6.524, 6.102], [4.949, 4.975, 11.99], [3.928, 3.719, 7.439], [5.436, 10.142, 5.707], [4.317, 1.161, 7.656], [8.194, 6.815, 6.576], [3.628, 3.622, 5.85], [8.135, 2.38, 7.167], [1.419, 5.281, 15.049], [0.884, 2.815, 6.434], [3.536, 6.479, 7.712], [10.106, 1.539, 9.172], [1.424, 10.497, 6.513], [8.848, 4.271, 8.68], [2.868, 0.084, 5.777], [5.616, 8.594, 6.271], [9.571, 3.442, 11.011], [0.703, 9.109, 6.194], [6.602, 7.003, 12.062], [3.1, 3.308, 12.258], [4.99, 10.498, 10.032], [10.112, 3.799, 6.346], [4.191, 2.47, 9.974], [3.72, 6.623, 9.331], [1.507, 2.741, 7.95], [5.343, 6.304, 9.717], [8.572, 8.623, 12.483], [4.749, 1.314, 10.988], [3.27, 8.023, 9.898], [5.844, 1.857, 12.078], [0.818, 0.885, 16.564], [9.899, 0.705, 22.155], [8.151, 10.089, 21.868], [2.892, 0.457, 19.899], [6.399, 9.767, 23.679], [8.15, 7.365, 21.676], [8.146, 2.115, 21.668], [9.296, 8.54, 17.912], [8.908, 4.482, 17.473], [8.48, 0.821, 14.39], [4.648, 8.619, 23.257], [9.954, 5.21, 20.011], [10.49, 6.843, 17.17], [1.147, 8.621, 23.26], [1.147, 4.842, 21.87], [1.359, 4.742, 18.077], [4.648, 10.09, 21.865], [8.148, 3.366, 23.254], [1.226, 1.729, 13.418], [8.149, 4.84, 21.868], [2.776, 6.383, 20.029], [10.386, 1.343, 14.879], [2.899, 2.074, 23.624], [2.903, 7.325, 23.633], [6.415, 0.183, 17.782], [6.398, 5.954, 22.159], [3.316, 10.428, 17.322], [1.422, 0.344, 18.362], [4.528, 2.112, 18.141], [4.646, 4.842, 21.869], [6.395, 7.326, 23.627], [6.397, 2.074, 23.622], [6.396, 5.958, 20.097], [7.252, 4.079, 13.926], [4.644, 7.366, 21.673], [3.132, 7.017, 17.264], [4.646, 2.116, 21.668], [9.894, 2.073, 23.627], [1.148, 10.091, 21.867], [2.898, 0.705, 22.153], [1.145, 7.368, 21.678], [0.478, 1.98, 19.1], [7.769, 1.286, 18.833], [8.15, 8.618, 23.259], [4.669, 5.433, 16.507], [2.897, 9.767, 23.68], [1.144, 2.118, 21.67], [4.647, 3.366, 23.254], [9.9, 9.765, 23.683], [9.895, 7.323, 23.636], [1.599, 6.873, 18.424], [9.898, 5.956, 22.162], [1.075, 3.669, 19.877], [1.146, 3.368, 23.256], [6.4, 0.703, 22.152], [2.897, 5.956, 22.161], [0.133, 4.847, 16.492], [3.749, 1.644, 14.201], [4.613, 5.01, 18.508], [9.066, 10.25, 18.972], [8.11, 5.167, 19.16], [4.896, 3.268, 19.653], [4.664, 0.034, 18.988], [6.397, 4.514, 23.682], [8.011, 7.085, 18.262], [0.882, 8.848, 18.513], [7.056, 3.364, 19.286], [6.174, 2.138, 15.38], [9.897, 4.514, 23.684], [4.677, 6.817, 19.568], [2.896, 4.514, 23.684], [7.788, 3.468, 15.924], [5.348, 7.254, 15.909], [8.452, 9.018, 16.205], [9.878, 3.294, 15.366], [10.064, 9.514, 11.481], [4.414, 1.527, 16.126], [0.292, 9.798, 14.361], [4.013, 8.72, 16.186], [1.464, 9.296, 12.07], [8.317, 5.605, 13.227], [6.582, 5.02, 16.61], [9.327, 8.399, 14.425], [5.441, 3.273, 13.767], [4.534, 10.188, 13.577], [2.48, 9.718, 10.411], [2.971, 3.553, 20.098], [10.221, 5.298, 12.976], [7.545, 0.807, 12.656], [6.141, 0.948, 20.088], [8.252, 1.753, 16.987], [0.801, 7.487, 13.866], [7.22, 0.287, 15.9], [7.286, 6.894, 16.297], [5.235, 10.175, 15.436], [4.274, 4.038, 15.226], [2.402, 5.772, 12.656], [8.496, 6.64, 14.808]]}, "structure_after_r2SCAN": {"cell_angstrom": [10.5, 10.5, 29.0], "elements": "O Si O O O O Si O O O Si O O Si O O Si Si Si O O Si O O O Si Si O Si O O O Si O O Si Si O O Si O Si O Si O O O O Si Si O O Si O O Si O O Si O O O O O O O Si O O O Si O O O Hf O O O O O Hf O O Hf O O Hf O O O Hf O O O Hf O O O Hf O Hf O O O O O O O O O O O Hf O O Hf Hf Hf O O Hf O O Hf Hf Hf Hf Hf Hf Hf O O O Hf Hf Hf O O O O O O Hf O Sc O O O Mg Sc O Sc O Sc O Mg Sc Mg Mg O O Mg O O O Sc Mg O O O O", "tags": "010010001011001101110100101100110100100110001000000100100001011101101111112212221112112212212112212111222112122222112122222121222111111121111212111111111111111111111111111", "positions_angstrom": [[7.891, 5.193, 6.455], [9.319, 1.887, 10.515], [6.822, 0.282, 8.184], [1.609, 0.13, 8.135], [1.833, 1.166, 10.339], [0.536, 1.276, 6.013], [8.693, 3.921, 7.119], [8.406, 7.182, 8.156], [2.846, 9.262, 14.277], [0.491, 7.145, 8.048], [8.91, 4.697, 10.201], [7.781, 1.851, 9.984], [2.058, 3.404, 5.505], [9.74, 7.282, 9.095], [9.721, 6.077, 10.212], [6.922, 8.867, 10.198], [4.563, 2.6, 8.393], [1.055, 6.004, 13.522], [3.208, 4.921, 11.627], [7.423, 5.016, 10.885], [5.439, 8.671, 7.888], [1.385, 9.11, 13.576], [3.94, 5.146, 5.366], [1.858, 6.798, 5.775], [2.982, 5.368, 10.097], [4.308, 0.776, 6.065], [5.996, 5.826, 11.014], [4.611, 8.885, 18.477], [6.03, 9.64, 9.038], [7.02, 7.79, 5.982], [6.205, 9.726, 12.601], [3.496, 0.792, 12.012], [7.302, 1.797, 8.451], [9.93, 8.663, 9.839], [4.41, 7.724, 5.62], [0.564, 7.515, 6.452], [7.014, 8.568, 11.825], [9.622, 7.086, 5.824], [4.414, 2.258, 5.316], [2.626, 1.995, 12.883], [9.267, 0.806, 11.69], [1.221, 1.483, 8.937], [6.127, 2.892, 8.491], [3.434, 6.524, 6.102], [4.876, 4.98, 11.877], [3.928, 3.719, 7.439], [5.436, 10.142, 5.707], [4.317, 1.161, 7.656], [8.194, 6.815, 6.576], [3.628, 3.622, 5.85], [8.135, 2.38, 7.167], [1.324, 5.383, 14.982], [0.884, 2.815, 6.434], [3.536, 6.479, 7.712], [10.103, 1.548, 9.156], [1.424, 10.497, 6.513], [8.848, 4.271, 8.68], [2.868, 0.084, 5.777], [5.616, 8.594, 6.271], [9.538, 3.438, 11.016], [0.703, 9.109, 6.194], [6.45, 7.019, 12.056], [2.951, 3.405, 12.132], [4.998, 10.515, 10.028], [10.112, 3.799, 6.346], [4.118, 2.486, 9.938], [3.699, 6.66, 9.308], [1.507, 2.741, 7.95], [5.319, 6.331, 9.667], [8.496, 8.428, 12.519], [4.663, 1.329, 10.947], [3.267, 8.07, 9.858], [5.759, 1.922, 11.999], [0.49, 1.069, 16.333], [9.503, 0.949, 21.894], [7.756, 10.333, 21.607], [2.522, 0.698, 19.702], [6.004, 10.011, 23.418], [7.754, 7.609, 21.415], [7.751, 2.36, 21.407], [8.986, 8.811, 17.809], [8.686, 4.625, 17.345], [8.267, 1.041, 14.218], [4.252, 8.864, 22.996], [9.525, 5.426, 19.804], [10.215, 7.305, 16.855], [0.752, 8.865, 22.999], [0.752, 5.087, 21.609], [0.899, 5.163, 17.828], [4.252, 10.334, 21.604], [7.752, 3.61, 22.993], [1.106, 1.855, 13.278], [7.753, 5.084, 21.607], [2.423, 6.726, 19.761], [10.168, 1.583, 14.652], [2.504, 2.318, 23.363], [2.507, 7.569, 23.372], [5.915, 0.74, 17.468], [6.003, 6.198, 21.898], [3.039, 10.674, 17.135], [1.13, 0.61, 18.13], [4.07, 2.404, 18.044], [4.25, 5.086, 21.608], [5.999, 7.57, 23.366], [6.002, 2.318, 23.361], [5.959, 6.158, 19.826], [7.12, 4.319, 13.769], [4.249, 7.611, 21.412], [2.924, 7.322, 17.067], [4.25, 2.36, 21.407], [9.499, 2.317, 23.366], [0.752, 10.335, 21.606], [2.502, 0.949, 21.892], [0.749, 7.613, 21.417], [0.174, 2.252, 18.813], [7.388, 1.619, 18.627], [7.754, 8.863, 22.998], [4.468, 5.738, 16.223], [2.501, 10.011, 23.419], [0.749, 2.362, 21.409], [4.251, 3.61, 22.993], [9.504, 10.01, 23.422], [9.5, 7.568, 23.375], [1.307, 7.166, 18.126], [9.502, 6.2, 21.901], [0.641, 3.991, 19.56], [0.751, 3.613, 22.995], [6.004, 0.947, 21.891], [2.501, 6.201, 21.9], [-0.341, 5.286, 16.122], [3.606, 1.892, 14.178], [4.199, 5.304, 18.216], [8.616, 10.513, 18.79], [7.71, 5.372, 18.915], [4.435, 3.686, 19.435], [4.31, 0.322, 18.869], [6.002, 4.759, 23.421], [7.758, 7.302, 18.12], [0.543, 9.158, 18.368], [6.631, 3.578, 19.046], [5.993, 2.398, 15.239], [9.502, 4.758, 23.423], [4.308, 7.127, 19.269], [2.5, 4.759, 23.423], [7.568, 3.665, 15.769], [5.221, 7.521, 15.72], [8.142, 9.134, 16.034], [9.61, 3.54, 15.12], [9.957, 9.458, 11.536], [4.337, 1.644, 16.091], [0.107, 9.93, 14.195], [3.876, 8.982, 16.128], [1.382, 9.326, 11.991], [8.293, 5.748, 13.139], [6.359, 5.268, 16.554], [9.349, 8.402, 14.525], [5.311, 3.437, 13.606], [4.442, 10.244, 13.466], [2.268, 9.663, 10.277], [2.531, 3.934, 19.882], [10.197, 5.456, 12.864], [7.413, 0.91, 12.479], [5.88, 1.018, 19.875], [8.05, 1.939, 16.797], [0.753, 7.601, 13.852], [7.045, 0.484, 15.715], [7.124, 7.115, 16.171], [5.112, 10.344, 15.273], [4.184, 4.525, 14.784], [2.378, 5.918, 12.577], [8.628, 6.485, 14.955]]}, "run_times": ["melt and quench of 2 cells with the learned potential PET-MAD, 64 runs (171 atoms): 2,186 to 6,576 s each on 4 vCPUs (AMD EPYC, Intel Xeon).", "r²SCAN relaxation, 127 runs (171 atoms): 106 to 808 s each on 16 vCPUs (AMD EPYC, Intel Xeon).", "HSE06 single point, 4 runs (171 atoms): 643 to 748 s each on 16 vCPUs (AMD EPYC)."]}